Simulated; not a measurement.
{"formula": "Sr2AgPuO6", "space_group": "C2/m", "property": "magnetic ground state among collinear orders", "method": {"name": "r²SCAN+U (U = 1 eV on Pu)", "program": "dft", "known_error": "Our tests don't give its error for the magnetic order of a compound of Np or Pu, and it can choose the wrong order, or give one to a crystal that really has none."}, "notes": ["The moments are spins alone, and a site's is that within a sphere whose radius is about 0.4 of its atom's shortest bond.", "A label such as O1 counts that element's sites, in the structure's order.", "The values with spin–orbit coupling rest on a further run, with no atom moved and the spins started along c. All the others leave it out. A small change in an actinide's spin doesn't show that the coupling matters little.", "The moments on plutonium are the spins alone, without the orbital moment, which opposes the spin and is usually as large or larger. The real moments on plutonium, and their order, may be quite different, or they may vanish.", "With spin–orbit coupling a gap in r²SCAN+U is usually too narrow, so it needn't be nearer the real one than the gap without."], "caution": "Some of these results are doubtful; see the notes after them.", "values": {"magnetic_order": "antiferromagnetic", "kind_of_order_is_decided_in_this_method": true, "net_moment_μB_per_formula_unit": 0.0, "site_moments_μB": {"Pu": [1.35, -1.35], "O1": [0.08, -0.08], "O2": [0.08, -0.08]}, "with_spin_orbit": {"sizes_of_spin_moments_μB": {"Pu": 1.22}}, "without_it_on_the_same_k_points": {"sizes_of_spin_moments_μB": {"Pu": 1.35}}, "list_of_orders": [{"order": "spins opposed in all of the Pu–Pu pairs at 5.84 Å, half at 5.95 Å, all at 6.00 Å and half at 6.04 Å", "energy_meV_per_magnetic_atom": -9.7}, {"order": "the ground state's order (spins opposed in all of the Pu–Pu pairs at 5.84 Å, half at 5.95 Å, none at 6.00 Å and half at 6.04 Å)", "energy_meV_per_magnetic_atom": -9.7}, {"order": "spins opposed in none of the Pu–Pu pairs at 5.84 Å, all at 5.95 Å, all at 6.00 Å and none at 6.04 Å", "energy_meV_per_magnetic_atom": -7.7}, {"order": "spins opposed in none of the Pu–Pu pairs at 5.84 Å, none at 5.95 Å, all at 6.00 Å and all at 6.04 Å", "energy_meV_per_magnetic_atom": -7.0}, {"order": "parallel spins", "energy_meV_per_magnetic_atom": 0}]}, "structure": {"cell": {"a": 10.367, "b": 5.838, "c": 6.003, "beta": 124.15}, "sites": [["Ag", "2a", 0, 0, 0], ["Sr", "4i", 0.2504, 0, 0.7312], ["Pu", "2d", 0, 0.5, 0.5], ["O", "4i", 0.2826, 0, 0.173], ["O", "8j", 0.064, 0.2607, 0.3372]], "relaxed_in": "r²SCAN+U (U = 1 eV on Pu)", "starting_structure": "a calculated one from the Alexandria database"}, "ground_state": {"method": "r²SCAN+U", "program": "dft", "energy_above_hull_meV_per_atom": 59}, "notes_on_the_results": {"notes": ["By their coarse meshes of k-points, the list's energies can be several meV off.", "Spins are opposed in all of the Pu–Pu pairs at 5.84 Å and in half at 5.95 Å. The spins form alternating (110) layers, 4.8 Å apart.", "This is the lowest state found from seven collinear starts. The list's distances and energies, per Pu, are from rougher runs with fewer k-points, on the structure relaxed from parallel spins. With the full k-points, and relaxed only where that promised a gain, this state lies 9.5 meV per Pu below parallel spins. Relaxing this order promised next to no gain, so its structure is the one to which the parallel start relaxed. The list leaves out further states, from −3.6 up.", "The electrons with a U may settle in several states, and this is the lowest that a search found in this cell."]}}